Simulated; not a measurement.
{"formula": "BaGeO3", "space_group": "P2_12_12_1", "property": "point defect", "of": {"defect": "interstitial O"}, "method": {"name": "DD-RSH-CAM supercell at one k-point, with the atoms held where r²SCAN left them after a search in PBEsol, and corrected for its size", "program": "VASP 6.6.1, with our DFT code for the band gap and the permittivities, and pydefect 0.10.1 for the correction", "known_error": "This sort of defect wasn't checked systematically, but donors' levels deeper than 0.1 eV were 0.4 eV from measured ones on average, and anion vacancies' 0.2 eV."}, "notes": ["Charges from +2 to −2 were calculated, in a supercell of 80 atoms whose images lie 10.9 Å apart. There, at one mean-value k-point, away from Γ, VASP relaxed 16 defect structures with PBEsol, and then, with r²SCAN, the best at each charge that the defect held. A relaxation stops, often at its first step in the second functional, once it is predicted to gain under 4 meV more in the first or 8 meV in the second, and that gain is counted. One that runs out of steps may have up to 50 meV left. The size correction (after Kumagai and Oba) uses a static permittivity of 10.2 to 11.7 by axis.", "Each charge's spin was chosen in PBEsol, at a k-point that splits degenerate levels, so a higher one may be the true one. Only its likeliest places were calculated, so a lower one may have been missed. Only the nearest neighbours are listed, so longer bonds may be left out.", "The remaining notes are on the crystal's structure and ground state.", "A real form can lie above another if it is made at high pressure or temperature. DFT can also misrank two forms, as r²SCAN puts rutile above anatase, and hcp Co above bcc.", "The gap in r²SCAN is typically 20 to 30% too narrow, by our tests."], "caution": "Some of these results are doubtful; see the notes after them.", "values": {"host_band_gap_eV": 7.62, "stable_charges": [2, 1, 0, -1, -2], "transition_levels": [{"charges": "+2/+1", "above_valence_band_eV": 1.21, "below_conduction_band_eV": 6.42}, {"charges": "+1/0", "above_valence_band_eV": 2.75, "below_conduction_band_eV": 4.87}, {"charges": "0/-1", "above_valence_band_eV": 4.68, "below_conduction_band_eV": 2.95}, {"charges": "-1/-2", "above_valence_band_eV": 4.86, "below_conduction_band_eV": 2.77}]}, "structure": {"cell": {"a": 4.625, "b": 5.735, "c": 12.875}, "sites": [["Ba", "4a", 0.2237, 0.1828, 0.3606], ["Ge", "4a", 0.1742, 0.8074, 0.5762], ["O", "4a", 0.2099, 0.2865, 0.9492], ["O", "4a", 0.2368, 0.1026, 0.5884], ["O", "4a", 0.2443, 0.6156, 0.6757]], "relaxed_in": "r²SCAN", "starting_structure": "a calculated one from the Materials Project"}, "ground_state": {"method": "r²SCAN", "program": "our DFT code", "energy_above_hull_meV_per_atom": 15, "magnetic_order": "none"}, "notes_on_the_results": {"notes": ["VASP then ran DD-RSH-CAM on five of the defect's structures and on the perfect cell, with the atoms held. Those are the states that were stable in r²SCAN or might become so, and the hybrid hasn't tested any other charge. The valence-band top is the perfect cell's highest level, moved by r²SCAN's step from its k-point to the true top, and the gap of 7.6 eV is DD-RSH-CAM's by our DFT code. DD-RSH-CAM's share of exact exchange falls from 100% at short range to 32% at long range, which is the inverse of the crystal's electronic permittivity, and is half way between at 0.4 Å.", "As the Fermi level rises through the gap, the defect's charge goes from +2 to +1, then 0, then −1, then −2. (+2/+1) lies 1.21 eV above the valence-band top and 6.42 eV below the conduction-band bottom. (+1/0) lies 2.75 eV above the valence-band top and 4.87 eV below the conduction-band bottom. (0/−1) lies 4.68 eV above the valence-band top and 2.95 eV below the conduction-band bottom. (−1/−2) lies 4.86 eV above the valence-band top and 2.77 eV below the conduction-band bottom.", "Counting from the valence-band top, the study from r²SCAN's energies, in HSE06's gap of 5.5 eV, has (+2/+1) at 0.09 eV; (+1/0) at 1.36 eV; (0/−1) at 2.96 eV; (−1/−2) at 3.26 eV. That puts (+2/+1) 5.40 eV, (+1/0) 4.13 eV, (0/−1) 2.53 eV and (−1/−2) 2.23 eV below HSE06's conduction-band bottom.", "At a charge of −2, it has 2 Ge at 1.87 to 2.11 Å and 2 Ba at 2.57 to 2.68 Å, and 2 O atoms have moved 0.9 to 1.0 Å away from it. At a charge of −1, with one unpaired electron and 91% of the atoms' spin on two O, it has 1 Ge at 1.87 Å, 1 O at 2.21 Å and 2 Ba at 2.72 Å, and 2 O atoms have moved 0.8 to 1.1 Å away from it. At a charge of 0, it has 1 O at 1.51 Å. At a charge of +1, with one unpaired electron and 74% of the atoms' spin on one O, it has 1 O at 1.40 Å. At a charge of +2, it has 2 O at 1.44 to 1.60 Å, and one O atom has moved 0.9 Å towards it.", "At a charge of +1, DD-RSH-CAM leaves a force of 3.3 eV/Å, net of any in the perfect cell, on an atom, so that state might gain up to some tenths of an eV by relaxing.", "The charge −1 is stable by only 0.09 eV, which is within this method's error, so it may not be stable at all. In the study in r²SCAN, the last hole at a charge of +2 is bound hardly more deeply, if at all, than one that traps itself in the perfect crystal, which gains 0.87 eV with its self-interaction avoided. So it may belong or pass to the host, and that charge may not be stable. In our tests on nine oxides of Zn, Cd or main-group metals, DD-RSH-CAM's gap was always wider than the measured one, by 0.7 eV on average. So this gap may be too wide, and levels may lie nearer one edge or both than is given.", "The remaining notes are on the crystal's structure and ground state.", "The crystal lies 15 meV per atom above another structure of this formula, one from OQMD in space group C2/c."]}, "run_times": {"this_property": ["Our DFT code, r²SCAN DFPT permittivity and Born charges with their ground state (20 atoms, 24 k-points, further k-points of its own for the field's response): 22 s on 16 vCPUs (AMD EPYC).", "Our DFT code, RPA@r²SCAN dielectric matrix at one q-point with its ground state (20 atoms, 4 k-points, 1,425 empty bands, 150 eV screening cutoff): 1.9 min on 16 vCPUs (AMD EPYC).", "Our DFT code, DD-RSH-CAM single point (20 atoms, 18 k-points): 62 s on 16 vCPUs (AMD EPYC).", "Our DFT code, DD-RSH-CAM's screened stand-in single point with band energies (20 atoms, 18 k-points, bands at 2 k-points): 1.8 min on 16 vCPUs (AMD EPYC).", "Our DFT code, r²SCAN single point (20 atoms, 24 k-points): 19 s on 4 vCPUs (Intel Xeon 6975P-C).", "Our DFT code, HSE06 single point with band energies (20 atoms, 18 k-points, bands at 2 k-points): 2.7 min on 16 vCPUs (Intel Xeon).", "Our DFT code, r²SCAN single point with band energies (20 atoms, 64 k-points, bands at 4 k-points): 25 s on 4 vCPUs (Intel Xeon 6975P-C).", "Our DFT code, r²SCAN DFPT Γ-point phonons, permittivity and Born charges with their ground state (20 atoms, 24 k-points, further k-points of its own for the field's response): 7.3 min on 4 vCPUs (Intel Xeon Platinum 8259CL).", "pydefect, finite-size charge corrections, 19 runs: 2 to 5 s each on 4 vCPUs, summing to 52 s.", "Its runs, timed or not, include those on the perfect crystal, and the semilocal search for the defect's structures."]}}